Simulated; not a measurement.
{"material": "amorphous Ge₃₃Si₈S₃₀Se₂₉", "nominal_atomic_percent": {"Ge": 33.0, "S": 30.0, "Se": 29.0, "Si": 8.0}, "how_its_cells_were_made": "A learned potential (a NEP) cooled 6 melts of about 100 atoms (starting temperature 1200 K) at 0.7 K/ps, under 0.3 GPa, and another, PET-MAD, annealed them. VASP, in r²SCAN+rVV10 without spin, then relaxed each glass's atoms and volume at 0 K. The melts were cooled under a load, which was chosen to bring six trial glasses near their measured densities. So fast a quench leaves more disorder than a real glass has, and the composition may really crystallise or unmix.", "cell": "Number 4 of 6. One cell's values scatter about the glass's.", "atoms_in_the_cell": {"Ge": 33, "S": 30, "Se": 29, "Si": 8}, "structure": {"method": "A learned potential's quench, last relaxed in r²SCAN+rVV10 by our DFT code.", "cubic_cell_side_angstrom": 13.903, "positions_angstrom": {"Ge": [[12.8, 6.04, 7.37], [13.07, 2.56, 1.89], [1.45, 8.6, 8.27], [9.79, 11.5, 2.12], [9.49, 3.63, 1.81], [3.95, 10.63, 12.48], [12.03, 13.6, 5.98], [6.31, 7.67, 9.63], [9.3, 0.15, 7.48], [4.05, 11.48, 7.95], [7.26, 12.22, 4.71], [5.35, 2.32, 1.51], [3.41, 2.22, 8.72], [6.11, 3.7, 5.92], [10.48, 3.03, 6.76], [7.2, 1.86, 0.01], [2.26, 9.48, 5.13], [12.75, 6.33, 11.35], [5.74, 0.27, 6.99], [6.24, 4.28, 9.9], [5.9, 3.97, 3.29], [5.73, 10.16, 4.83], [1.47, 8.03, 0.33], [12.13, 8.38, 9.92], [12.58, 2.93, 10.0], [12.2, 10.85, 13.57], [0.48, 1.06, 3.42], [1.95, 1.35, 11.71], [4.18, 6.49, 11.94], [12.92, 1.71, 13.4], [3.53, 5.6, 8.42], [1.22, 6.44, 4.38], [8.65, 8.51, 4.55]], "S": [[6.63, 13.9, 12.82], [6.49, 6.05, 11.49], [6.58, 1.47, 5.36], [5.89, 10.81, 11.39], [3.45, 2.82, 0.39], [3.73, 10.31, 3.72], [3.53, 12.45, 13.7], [0.69, 10.28, 13.71], [13.43, 5.19, 5.49], [0.59, 4.37, 1.75], [10.62, 5.54, 7.74], [0.89, 12.83, 2.74], [7.95, 3.03, 12.16], [10.71, 4.33, 10.68], [2.47, 2.06, 3.67], [4.14, 12.98, 6.11], [5.36, 1.1, 9.01], [8.8, 1.53, 1.55], [6.51, 11.07, 0.96], [13.14, 10.42, 10.38], [12.59, 11.6, 5.19], [2.47, 10.87, 10.81], [4.0, 7.81, 10.06], [5.87, 5.85, 8.08], [8.84, 4.18, 5.41], [10.63, 4.53, 0.08], [7.98, 8.52, 13.12], [8.32, 7.67, 6.61], [11.44, 8.63, 13.1], [10.92, 1.32, 12.44]], "Se": [[3.67, 3.88, 10.48], [0.28, 13.73, 12.9], [7.67, 5.14, 2.01], [9.77, 8.77, 9.86], [7.47, 12.45, 7.4], [0.18, 3.34, 12.08], [0.36, 8.81, 3.97], [11.28, 13.54, 2.33], [1.7, 10.83, 7.05], [3.86, 5.3, 2.95], [11.34, 3.42, 3.31], [3.92, 8.68, 13.83], [10.53, 7.12, 4.1], [2.67, 7.4, 6.32], [1.15, 7.52, 11.71], [3.37, 3.44, 6.72], [9.34, 10.8, 4.68], [12.78, 8.42, 7.48], [12.02, 10.17, 2.13], [8.86, 2.17, 8.53], [13.9, 5.15, 9.3], [1.51, 0.94, 9.24], [9.92, 0.58, 5.22], [11.39, 13.14, 8.22], [5.27, 0.09, 2.38], [9.25, 11.54, 12.31], [5.37, 9.53, 7.09], [6.59, 8.3, 3.47], [13.79, 1.24, 5.74]], "Si": [[5.51, 12.9, 0.43], [0.84, 9.79, 11.61], [2.53, 3.58, 2.17], [12.82, 12.11, 3.12], [7.31, 10.53, 12.97], [9.57, 6.11, 5.92], [10.06, 3.27, 12.38], [9.7, 9.28, 12.08]]}}, "density": {"method": "The volume that VASP's r²SCAN+rVV10 gave after the learned potential's quench.", "known_error": "It was about 4% under the measured density in 32 chalcogenide glasses and films.", "g_per_cm3": 3.63}, "thermal_conductivity": {"method": "Calculated by the harmonic theory of Allen and Feldman, in r²SCAN+rVV10 without spin, by our plane-wave PAW DFT code. That relaxed the cell's atoms again at its volume, to 0.003 eV/Å, and found its force constants by perturbation theory, at 300 eV and Γ. They were interpolated to 4×4×4 wavevectors, with the long-ranged forces of the Born charges. A mode's diffusivity sums its couplings to the others by the heat flux, and we gave that sum's delta function a Gaussian's standard deviation of 0.55 meV, which is four spacings of the lower half of the modes. The modes have Bose–Einstein statistics, and the structure is frozen at every temperature. Anharmonicity, the long free paths of sound waves, any electrons' heat and a film's interfaces are left out.", "known_error": "It usually reads low, and it failed its check on changes. For about 35 chalcogenide glasses and films at room temperature, it gave a median of about 0.75 of the measured value, and 0.6 to 1.15 for eight in ten. Most bulk selenides read about 0.7, as did Ge₂Sb₂Te₅, the best-measured film, while one laboratory's films and two Te-rich glasses mostly read high. It followed the changes among bulk Ge–Ga–Se glasses, but among like tellurides it did worse than assuming none. Other temperatures are unchecked, and many such glasses soften or crystallise below 600 K.", "cautions": ["Some of these results are doubtful; see the notes after them."], "at_300_k_w_per_m_k": 0.176, "along_x_y_and_z_at_300_k_w_per_m_k": [0.231, 0.166, 0.133], "by_temperature_w_per_m_k": {"100 K": 0.153, "150 K": 0.165, "200 K": 0.171, "250 K": 0.175, "300 K": 0.176, "400 K": 0.179, "500 K": 0.18, "600 K": 0.18}, "notes_on_the_results": {"cautions": ["In this cell, some interpolated modes away from Γ are imaginary, and are left out."]}}, "dielectric_response": {"method": "Perturbation theory in r²SCAN+rVV10 by our DFT code, on one shifted k-point, with the ions' part from the harmonic modes at Γ. One soft mode can dominate that part in a cell.", "known_error": "These weren't checked against measurements, and defect levels in a quenched cell's gap can inflate them. In 99 chalcogenide cells the electronic constant was a median 6% above that of a method in VASP, and the static one 9%.", "electronic_dielectric_constant": 6.47, "static_dielectric_constant": 11.5, "mean_born_charges_e": {"Ge": 2.15, "S": -1.67, "Se": -1.41, "Si": 2.5}}, "run_times": ["r²SCAN+rVV10 relaxation, perturbation theory with a field and Allen–Feldman sums in our DFT code (100 atoms): 711 s on 16 vCPUs (AMD EPYC)."]}